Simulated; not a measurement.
{"formula": "CuFeO2", "space_group": "P6_3/mmc", "property": "band gap", "method": {"name": "HSE06, without phonons or spin–orbit coupling", "program": "dft", "known_error": "In our tests on 44 magnetic insulators of 3d metals, HSE06 missed the measured gap, mostly an edge of absorption, by 0.7 eV on average, and was usually too wide."}, "notes": ["Whether the gap is direct is judged in the zone of the magnetic cell, which is 4 times as large as the crystal's primitive cell and folds its bands.", "The remaining notes are on the crystal's structure and ground state.", "r²SCAN binds monovalent Cu in oxides too weakly against divalent Cu and the metal, by about 0.1 eV for each Cu atom in our test against measurement. So it makes Cu₂O unstable against CuO and Cu, though the real one is stable.", "r²SCAN+U can choose the wrong magnetic order, or give one to a crystal that really has none."], "caution": "The crystal's structure or ground state is in some doubt; see the notes after the results.", "values": {"band_gap_eV": 1.83, "gap_type": "indirect", "least_direct_gap_eV": 1.97, "sizes_of_the_largest_moments_within_atomic_spheres_μB": {"Fe": 4.05, "O": 0.26}}, "measured": ["Measured on CuFeO2 (R-3m): band gap 1.5 eV (p-type).", "Measured on FeCuO2 (R-3m): optical gap 1.47 eV (at an unstated temperature).", "Measured on CuFeO2 (delafosite, R-3m): ordered moment 4.4 μB (for Fe).", "Measured on FeCuO2 (R-3m): ordered moment 4.4 μB (for Fe, by neutron diffraction)."], "structure": {"cell": {"a": 3.04, "c": 11.422}, "sites": [["Cu", "2c", "1/3", "2/3", 0.25], ["Fe", "2a", 0, 0, 0], ["O", "4f", "1/3", "2/3", 0.0901]], "relaxed_in": "r²SCAN+U (U = 2.5 eV on Fe)", "starting_structure": "a measured one from the Crystallography Open Database"}, "ground_state": {"method": "r²SCAN+U", "program": "dft", "energy_above_hull_meV_per_atom": 12, "band_gap_eV": 1.04, "magnetic_order": "antiferromagnetic"}, "notes_on_the_results": {"notes": ["The remaining notes are on the crystal's structure and ground state.", "In its magnetic order, a distortion strains the crystal by up to 0.2%, which is averaged out in the structure that is given."]}, "run_times": {"this_property": ["HSE06 single point with band energies (32 atoms, 24 k-points, bands at 4 k-points, spin-polarised): 96 s on 32 vCPUs (AMD EPYC)."]}}